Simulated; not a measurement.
{"formula": "Ba2V4Te3O18", "space_group": "C2/c", "property": "an insulator's band gap by Slater's half-occupation idea, a semilocal stand-in for GW", "method": {"name": "the DFT-1/2 method, starting from the crystal as relaxed in r²SCAN", "program": "VASP 6.6.1; Quantum ESPRESSO 7.5 for the free atoms' tabulated potentials", "run_in": "PBEsol-1/2", "in_general": "Ferreira, Marques and Teles's method (2008) adds to PBEsol the change in an atom's potential on losing half an electron, cut off to give the widest gap. It is self-consistent, without spin–orbit coupling. Against Tran and Blaha's measured gaps (2017), ours average 0.3 eV too wide for 32 semiconductors (at worst 1.0), and too narrow for five wide-gap oxides (0.5), seven wide-gap halides (1.0), and copper(I) oxide and halides (0.9). Quantum ESPRESSO's atomic code gives that change in the potential, and VASP the levels. Our own scripts trim the change, add it to the PAW data, choose the shells and radii, and find the band edges.", "caveats": ["Its base functional and its rule for d shells were kept here partly because the alternatives overshot measured gaps further, and this crystal may have been among those compared."]}, "caution": "Some of these results are doubtful; see the notes after them.", "values": {"band_gap_in_PBEsol-1/2_in_eV": 3.38, "excess_of_the_least_direct_gap_over_the_band_gap_in_PBEsol-1/2_in_eV": 0.02}, "structure": {"cell": {"a": 19.897, "b": 5.672, "c": 14.824, "beta": 99.09}, "sites": [["Ba", "8f", 0.1648, 0.0761, 0.2937], ["V", "8f", 0.0169, 0.1014, 0.101], ["V", "8f", 0.2264, 0.0269, 0.0881], ["Te", "4e", 0, 0.635, 0.25], ["Te", "8f", 0.1102, 0.3965, 0.9681], ["O", "8f", 0.0264, 0.1814, 0.9822], ["O", "8f", 0.0442, 0.1438, 0.6848], ["O", "8f", 0.054, 0.2205, 0.3764], ["O", "8f", 0.0793, 0.278, 0.1483], ["O", "8f", 0.0909, 0.3157, 0.843], ["O", "8f", 0.167, 0.1209, 0.9872], ["O", "8f", 0.1962, 0.1863, 0.6443], ["O", "8f", 0.1942, 0.4258, 0.4359], ["O", "8f", 0.2371, 0.252, 0.1593]], "relaxed_in": "r²SCAN", "starting_structure": "a measured one from the Crystallography Open Database"}, "notes_on_the_results": {"notes": ["Band gap in PBEsol-1/2, by VASP, on the structure that r²SCAN gave: 3.38 eV, indirect, from the zone-boundary point k = (0.5, 0.5, 0) to Γ. The least direct gap is 3.41 eV, at the zone-boundary point k = (0.5, 0.5, 0). Here k is in the reciprocal axes of the conventional cell.", "In plain PBEsol, the valence top's projection on the atoms' orbitals is 78% O p. Half an electron was taken from O 2p.", "The radius was scanned on a coarser k-mesh, where plain PBEsol gives a gap of 2.88 eV. With O 2p's potential cut off at 1.06, 1.24 and 1.45 Å, the gap is 3.34, 3.39 and 3.28 eV, so 1.20 Å was taken, at the peak of a curve through those.", "With the correction, Te 5s holds 15% of the top on that mesh, short of the quarter from which a shell is corrected. Correcting it too would give 3.75 eV there, in place of 3.38. That threshold is only a convention, and a like crystal may fall on its other side.", "With the correction, the projection is 68% O p, 15% Te s and 11% Te p at the valence top, and 81% V d and 15% O p at the conduction bottom.", "Band gap in r²SCAN itself, by our DFT code in the ground state: 3.20 eV, indirect, from the zone-boundary point k = (0.5, 0.5, 0) to a point near k = (0, 0.14, 0)."]}, "run_times": {"this_calculation": ["VASP, PBEsol-1/2 ground state and band-edge search, with the coarser runs that choose the correction (54 atoms, 15 k-points): 3.6 h on 16 vCPUs (AMD EPYC)."]}}